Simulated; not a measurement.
{"formula": "SrTe2F10", "space_group": "C2/c", "property": "point defect", "of": {"defect": "O on F's site", "site": ["F", "8f", 0.0587, 0.251, 0.5502]}, "method": {"name": "r²SCAN+rVV10 supercell at one k-point, searched from several starting structures in PBEsol, corrected for its size, and set against HSE06's band edges", "program": "VASP 6.6.1, with our DFT code for the band edges and the permittivity, and pydefect 0.10.1 for the correction", "known_error": "Twenty-four acceptors' levels were 0.26 eV from measured ones on average, and mostly too deep; formation energies were 0.5 eV off for Schottky and Frenkel pairs, nearly all in halides, and a like calculation of neutral oxygen vacancies was 0.8 eV off."}, "notes": ["Charges from +1 to −1 were calculated, in a supercell of 78 atoms whose images lie 9.8 Å apart. There, at one mean-value k-point, away from Γ, VASP relaxed twelve defect structures with PBEsol, and then, with r²SCAN+rVV10, the best at each charge that the defect held. A relaxation stops, often at its first step in the second functional, once it is predicted to gain under 4 meV more in the first or 8 meV in the second, and that gain is counted. One that runs out of steps may have up to 50 meV left. The size correction (after Kumagai and Oba) uses a static permittivity of 7.6 to 13.2 by axis. Of three sites it is on the one that is lowest at a charge of −1, by 0.33 and 0.35 eV in PBEsol. Its other charges were started only there, and on another site its levels may differ. Of the five sites that F has, only three were calculated.", "Only the nearest neighbours are listed, so longer bonds may be left out.", "The remaining notes are on the crystal's structure and ground state.", "The gap of a halide in r²SCAN+rVV10 is typically 25 to 35% too narrow, by our tests."], "caution": "Some of these results are doubtful; see the notes after them.", "structure": {"cell": {"a": 16.938, "b": 4.642, "c": 9.758, "beta": 110.91}, "sites": [["Sr", "4e", 0, 0.0509, 0.25], ["Te", "8f", 0.1578, 0.4648, 0.5598], ["F", "8f", 0.0587, 0.251, 0.5502], ["F", "8f", 0.0692, 0.4181, 0.8636], ["F", "8f", 0.1055, 0.2657, 0.1567], ["F", "8f", 0.1653, 0.1006, 0.4532], ["F", "8f", 0.2019, 0.2629, 0.7459]], "relaxed_in": "r²SCAN+rVV10", "starting_structure": "a calculated one from the Open Quantum Materials Database"}, "values": {"stable_charges": null, "transition_levels": null, "formation_energy_with_fermi_level_at_valence_band_top_eV": null, "formation_energy_with_fermi_level_in_mid_gap_eV": null}, "ground_state": {"method": "r²SCAN+rVV10", "program": "our DFT code", "energy_above_hull_meV_per_atom": 0, "magnetic_order": "none"}, "notes_on_the_results": {"notes": ["The band edges are HSE06's, by our DFT code, 6.6 eV apart. Aligned by the mean electrostatic potential, HSE06's valence-band top lies 0.64 eV below r²SCAN+rVV10's, and its conduction-band bottom 0.41 eV above r²SCAN+rVV10's, whose gap is 5.51 eV with the supercell's settings. These values leave out spin–orbit coupling, which narrows the ground state's gap by 0.10 eV. Unless it is said below, a deep level stays put while those edges move, so its depth changes by that edge's shift.", "The defect's levels aren't settled, since at a charge of +1 a run didn't finish or didn't settle.", "The study goes on without counting those runs of the defect, so none of the numbers below is settled. As the Fermi level rises through the gap, the defect's charge goes from +1 to −1. (+1/−1) lies 2.11 eV above the valence-band top and 4.45 eV below the conduction-band bottom. It takes more than one electron at once (negative U), and there the charge 0 lies 0.20 eV higher. A missing state could only deepen the acceptor level.", "At a charge of −1, it has 1 Te at 1.82 Å and 2 Sr at 2.55 to 2.61 Å, where F had 1 Te at 1.92 Å. At a charge of +1, it has 1 Te at 1.79 Å and 1 Sr at 2.63 Å, where F had 1 Te at 1.92 Å, and lies 0.3 Å off the site, and one F atom has moved 1.3 Å towards the defect's site.", "Formation energy, not settled: 0.37 eV with the Fermi level in mid-gap (−0.57 eV at the valence-band top and −2.91 eV at the conduction-band bottom), under the conditions of growth that favour the defect most, with chemical potentials, counted from the elements at 0 K, of −1.10 eV for O and −2.59 eV for F, in equilibrium with O₂ gas at 1000 K and 1 bar, solid SrF₂ from the Materials Project and solid Te₂O₃F₂ from the Materials Project. Where the energy is below zero, the defect would form until it had moved the Fermi level.", "At a charge of 0 the defect can capture an electron from the conduction-band bottom, which frees 4.65 eV. Its luminescence isn't settled, since its levels aren't, so these numbers are only for information. The atoms then move, by 4.9 amu^½ Å in mass-weighted distance, and give 2.08 eV to phonons, so the emission peaks at 2.57 eV. Of that relaxation, 0.56 eV is the correction for the cell's size, mostly for the ions' polarisation beyond it. The motion and its forces are only those within the cell. By the forces that set off that motion, the phonons' mean energy is 44 meV, and so the Huang–Rhys factor is 47. That makes the band 0.71 eV wide at half its height in the cold, and 0.86 eV at 300 K. The two states' parabolas cross 0.79 eV up, which is the classical barrier to capture without light. Any error in HSE06's gap passes into these energies. This capture is at the level (0/−1), 1.90 eV above the valence-band top and 4.65 eV below the conduction-band bottom. That isn't among the levels above, since the state at a charge of 0 misses being stable by 0.20 eV where it comes nearest. In that state, with one unpaired electron and 85% of the atoms' spin on one O, it has 1 Te at 1.98 Å, 1 F at 2.38 Å and 2 Sr at 2.82 Å, where F had 1 Te at 1.92 Å, 1 F at 2.42 Å and 2 Sr at 2.85 to 2.89 Å.", "At a charge of +1 at least one starting structure didn't settle, or rearranged the whole cell, and is left out."]}, "run_times": {"this_property": ["Our DFT code, r²SCAN single point (26 atoms, 36 k-points): 19 s on 4 vCPUs (AMD EPYC).", "Our DFT code, r²SCAN single point (26 atoms, 108 k-points): 11 s on 16 vCPUs (AMD EPYC).", "Our DFT code, r²SCAN single point with band energies, 3 runs (26 atoms, 36 k-points): from 8 s (bands at 15 k-points) to 17 s (bands at 33 k-points) on 16 vCPUs (AMD EPYC), summing to 38 s.", "Our DFT code, HSE06 single point with band energies (26 atoms, 16 k-points, bands at 4 k-points): 89 s on 16 vCPUs (AMD EPYC).", "Our DFT code, r²SCAN single point with band energies (26 atoms, 60 k-points, bands at 4 k-points): 8 s on 16 vCPUs (AMD EPYC).", "Our DFT code, r²SCAN DFPT Γ-point phonons, permittivity and Born charges with their ground state (26 atoms, 36 k-points, further k-points of its own for the field's response): 61 s on 16 vCPUs (AMD EPYC).", "pydefect, finite-size charge corrections, 12 runs: 2 to 4 s each on 4 vCPUs, summing to 31 s.", "Its runs, timed or not, include those on the perfect crystal, and any on an element, but not those behind its hull of competing phases."]}}